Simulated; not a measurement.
{"material": "amorphous Tm₂O₃ on Si", "family": "amorphous insulators on silicon, germanium and other cubic channels", "design": {"channel": "Si", "host": "Tm", "guest": null, "share": 0.1, "nitrogen": 0}, "what": "one periodic stack of amorphous Tm₂O₃ and Si(001), with two interfaces", "formula": "Tm44O82Si88", "method": "A stack is periodic, with two abrupt interfaces on Si(001), and has no native oxide, interlayer, hydrogen or fixed charge. The insulator has just enough extra anions to take the electrons of the faces' cut bonds. The insulator was melted and quenched between the faces by the learned potential PET-MAD, with every mass set to 25 u, under restraints that keep the channel whole, its back bonds free of anions, the anions apart and the film unpolarised. Then r²SCAN relaxed it for up to about eight steps at one k-point, with the channel's inner planes held, and lined up the two sides by the potentials at their atoms. The insulator's edges are medians over 6 cells of the glass alone, which PET-MAD quenched and r²SCAN relaxed. They are from PBE0 with 1/ε∞ of exact exchange, in one snapshot of PET-MAD's zero-point and 300 K vibrations. The channel's edges are HSE06's at r²SCAN's lattice, with the valence edge raised as spin–orbit coupling raises r²SCAN's. The code is our DFT code, but for the channel's lattice and spin–orbit shift and the glass's ε∞, which are VASP's.", "check_against_measurements": {"summary": "This method failed its check, against internal photoemission from one group on 12 channels and photoemission from seven groups on silicon. Between channels, a change in the insulator's conduction edge over the channel's valence edge was 0.68 eV off (root mean square), where 0.5 was allowed and predicting no change gives 0.70. A change of insulator was 0.69 eV off for electrons, against 0.64, and 0.87 for holes, against 0.92. Without silica, both were about twice as far off as predicting no change. Against internal photoemission, the conduction edges of insulators other than silica lay 0.5 eV too low on silicon, on average, and 0.5 eV too high on germanium. Barriers for holes were 0.7 eV too high on average, and Al₂O₃'s and HfO₂'s on silicon 0.9 to 2.3 eV too high. Nine of the alloy channels weren't compared, SiGe among them. The channel's gap, which the barrier for electrons subtracts, is unchecked, as are the density, the permittivity and the bonds.", "properties": {}}, "known_limit": "Where our DFT code holds a lanthanide's 4f shell in the core, it uses pslibrary's PAW files with an added f projector. That projector was set by agreement with VASP, so a repeat in VASP isn't wholly independent.", "caveats": ["The potential feels no long-range field, and it sets where the ions near the interface end up, and so the interface's dipole. Melting eight pairs again in r²SCAN moved their mean barriers by up to 0.7 eV, and the standard errors leave that out.", "A stack has a gap if r²SCAN gives it over 0.3 eV at its one k-point. The others are averaged in, and the mean is unsound if they are the majority.", "The learned potential treated Tm as Lu. DFT has Tm with its 4f shell in the core, so the edges leave out any 4f levels.", "By our own rule, a cell is partly crystallised if its cations' strongest Bragg peak is over half a perfect crystal's. Glassy ones have 0.15 to 0.4 of it, and some lie between.", "The hybrid's gaps of these glasses can miss those of real films by about 2 eV either way. Silica's is 9.9 eV against a measured 8.9 (Afanas'ev and Stesmans, 2000)."], "this_stack": {"electron_barrier_ev": 1.797, "hole_barrier_ev": 2.742, "r2scan_gap_at_one_k_point_ev": 1.203}, "mean_of_all_stacks": {"electron_barrier_ev": 1.926, "hole_barrier_ev": 2.613, "percent_with_a_gap": 90.0}, "partly_crystallised": false, "strongest_bragg_peak_of_the_cations": 0.296, "mean_atom_of_the_channel_faces": {"bonds_to_insulator_anions": 2.0, "bonds_to_insulator_cations": 0.0, "bonds_along_the_face": 0.0, "share_with_under_four_bonds": 0.0}, "largest_force_left_ev_angstrom": 0.065, "quench_ps": 13.8, "structure_from_learned_potential": {"lattice_angstrom": [[10.88, 0.0, 0.0], [0.0, 10.88, 0.0], [0.0, 0.0, 30.336]], "sites_fractional": [["Si", 0.0284, 0.0229, 0.4524], ["Si", 0.2266, 0.2392, 0.4474], ["Si", 0.9822, 0.4747, 0.4512], ["Si", 0.2839, 0.7733, 0.4491], ["Si", 0.4987, 0.9718, 0.4466], ["Si", 0.7689, 0.273, 0.4498], ["Si", 0.5271, 0.5188, 0.4465], ["Si", 0.7338, 0.7223, 0.4483], ["Si", 0.119, 0.3732, 0.4019], ["Si", 0.3803, 0.1252, 0.4077], ["Si", 0.1328, 0.8786, 0.4069], ["Si", 0.3808, 0.6264, 0.4031], ["Si", 0.6325, 0.3769, 0.4024], ["Si", 0.8777, 0.1239, 0.4073], ["Si", 0.6309, 0.8639, 0.401], ["Si", 0.8785, 0.6184, 0.4052], ["Si", 0.9959, 0.2467, 0.3583], ["Si", 0.2537, 0.0032, 0.3601], ["Si", 0.003, 0.7516, 0.3616], ["Si", 0.2501, 0.5008, 0.3596], ["Si", 0.5008, 0.2505, 0.3603], ["Si", 0.7529, 0.0008, 0.3601], ["Si", 0.5005, 0.7484, 0.3566], ["Si", 0.7538, 0.502, 0.3576], ["Si", 0.125, 0.125, 0.3138], ["Si", 0.375, 0.375, 0.3138], ["Si", 0.125, 0.625, 0.3138], ["Si", 0.375, 0.875, 0.3138], ["Si", 0.625, 0.125, 0.3138], ["Si", 0.875, 0.375, 0.3138], ["Si", 0.625, 0.625, 0.3138], ["Si", 0.875, 0.875, 0.3138], ["Si", 0.0, 0.0, 0.269], ["Si", 0.25, 0.25, 0.269], ["Si", 0.0, 0.5, 0.269], ["Si", 0.25, 0.75, 0.269], ["Si", 0.5, 0.0, 0.269], ["Si", 0.75, 0.25, 0.269], ["Si", 0.5, 0.5, 0.269], ["Si", 0.75, 0.75, 0.269], ["Si", 0.125, 0.375, 0.2241], ["Si", 0.375, 0.125, 0.2241], ["Si", 0.125, 0.875, 0.2241], ["Si", 0.375, 0.625, 0.2241], ["Si", 0.625, 0.375, 0.2241], ["Si", 0.875, 0.125, 0.2241], ["Si", 0.625, 0.875, 0.2241], ["Si", 0.875, 0.625, 0.2241], ["Si", 0.0, 0.25, 0.1793], ["Si", 0.25, 0.0, 0.1793], ["Si", 0.0, 0.75, 0.1793], ["Si", 0.25, 0.5, 0.1793], ["Si", 0.5, 0.25, 0.1793], ["Si", 0.75, 0.0, 0.1793], ["Si", 0.5, 0.75, 0.1793], ["Si", 0.75, 0.5, 0.1793], ["Si", 0.125, 0.125, 0.1345], ["Si", 0.375, 0.375, 0.1345], ["Si", 0.125, 0.625, 0.1345], ["Si", 0.375, 0.875, 0.1345], ["Si", 0.625, 0.125, 0.1345], ["Si", 0.875, 0.375, 0.1345], ["Si", 0.625, 0.625, 0.1345], ["Si", 0.875, 0.875, 0.1345], ["Si", 0.9998, 0.9995, 0.0875], ["Si", 0.2511, 0.2499, 0.0873], ["Si", 0.9967, 0.5022, 0.0898], ["Si", 0.2502, 0.751, 0.0907], ["Si", 0.4929, 0.0084, 0.0901], ["Si", 0.7512, 0.2472, 0.089], ["Si", 0.5015, 0.4975, 0.0877], ["Si", 0.7498, 0.7501, 0.0892], ["Si", 0.1225, 0.3793, 0.0452], ["Si", 0.375, 0.1278, 0.0388], ["Si", 0.1304, 0.8745, 0.0438], ["Si", 0.3757, 0.6299, 0.0455], ["Si", 0.6244, 0.3649, 0.0424], ["Si", 0.8724, 0.1223, 0.0415], ["Si", 0.619, 0.8804, 0.0492], ["Si", 0.8728, 0.6252, 0.0425], ["Si", 0.9848, 0.2682, 0.9999], ["Si", 0.2731, 0.9746, 0.9962], ["Si", 0.0228, 0.7327, 0.9998], ["Si", 0.231, 0.5256, 0.0026], ["Si", 0.5211, 0.2305, 0.9907], ["Si", 0.7205, 0.0111, 0.0007], ["Si", 0.4854, 0.7743, 0.0024], ["Si", 0.7657, 0.4735, 0.9994], ["O", 0.7942, 0.9927, 0.845], ["Tm", 0.8498, 0.5737, 0.8317], ["Tm", 0.3204, 0.0756, 0.6225], ["O", 0.2964, 0.9073, 0.5893], ["Tm", 0.7688, 0.7188, 0.9371], ["O", 0.5627, 0.8945, 0.7357], ["O", 0.5952, 0.2779, 0.5727], ["O", 0.5884, 0.4892, 0.6192], ["O", 0.2672, 0.3204, 0.4898], ["O", 0.0457, 0.5263, 0.4959], ["O", 0.2808, 0.5624, 0.6581], ["O", 0.9967, 0.4654, 0.805], ["O", 0.9356, 0.8006, 0.5804], ["Tm", 0.2872, 0.8843, 0.8325], ["Tm", 0.9445, 0.8852, 0.8175], ["Tm", 0.4765, 0.0853, 0.725], ["Tm", 0.4048, 0.2718, 0.5393], ["O", 0.6739, 0.7909, 0.8817], ["Tm", 0.4835, 0.5352, 0.8112], ["Tm", 0.8185, 0.1988, 0.839], ["O", 0.4922, 0.5437, 0.8847], ["Tm", 0.1325, 0.1151, 0.8996], ["O", 0.473, 0.4649, 0.4923], ["O", 0.1391, 0.2551, 0.7665], ["O", 0.0581, 0.0655, 0.6145], ["O", 0.7777, 0.5223, 0.5606], ["O", 0.485, 0.9694, 0.8635], ["Tm", 0.7216, 0.6264, 0.7371], ["O", 0.4265, 0.7647, 0.6676], ["O", 0.1158, 0.7737, 0.6596], ["Tm", 0.0814, 0.5846, 0.6783], ["Tm", 0.4759, 0.7373, 0.8922], ["Tm", 0.6282, 0.8869, 0.8072], ["O", 0.8025, 0.3932, 0.8663], ["O", 0.6262, 0.6237, 0.4654], ["O", 0.9613, 0.1859, 0.7035], ["O", 0.4385, 0.0853, 0.5577], ["O", 0.6449, 0.4406, 0.701], ["O", 0.2461, 0.2253, 0.5811], ["Tm", 0.9791, 0.243, 0.6378], ["Tm", 0.093, 0.6716, 0.9025], ["Tm", 0.0621, 0.1341, 0.5487], ["O", 0.9713, 0.7776, 0.9521], ["O", 0.9572, 0.5605, 0.6257], ["O", 0.4321, 0.2688, 0.7568], ["Tm", 0.2809, 0.729, 0.6167], ["Tm", 0.9747, 0.3671, 0.7407], ["Tm", 0.8288, 0.9067, 0.5399], ["O", 0.6797, 0.1879, 0.8884], ["O", 0.8803, 0.3772, 0.9831], ["O", 0.4882, 0.2976, 0.9442], ["O", 0.4761, 0.7499, 0.8159], ["O", 0.1141, 0.9735, 0.8489], ["O", 0.128, 0.4708, 0.8912], ["O", 0.5757, 0.9949, 0.4913], ["O", 0.1087, 0.3663, 0.6668], ["Tm", 0.6596, 0.0009, 0.9001], ["Tm", 0.5586, 0.5455, 0.5549], ["O", 0.6394, 0.9115, 0.5775], ["O", 0.2157, 0.0217, 0.9511], ["Tm", 0.2763, 0.3314, 0.716], ["O", 0.2448, 0.7103, 0.4942], ["O", 0.2349, 0.7784, 0.7751], ["O", 0.89, 0.5377, 0.713], ["O", 0.5594, 0.7323, 0.9585], ["Tm", 0.4487, 0.8841, 0.5452], ["O", 0.154, 0.4973, 0.7379], ["Tm", 0.9785, 0.8978, 0.6388], ["Tm", 0.6168, 0.8774, 0.6544], ["Tm", 0.633, 0.3222, 0.7588], ["Tm", 0.2493, 0.5271, 0.5147], ["O", 0.1289, 0.1346, 0.4689], ["O", 0.3765, 0.4483, 0.5653], ["O", 0.1673, 0.5784, 0.5753], ["O", 0.2984, 0.4688, 0.9612], ["O", 0.1257, 0.6262, 0.9821], ["O", 0.7097, 0.5179, 0.9526], ["Tm", 0.9534, 0.3953, 0.9111], ["Tm", 0.5954, 0.2945, 0.647], ["O", 0.3996, 0.3451, 0.6595], ["Tm", 0.8152, 0.081, 0.725], ["O", 0.4757, 0.5963, 0.7418], ["O", 0.605, 0.0968, 0.7896], ["O", 0.9861, 0.983, 0.5015], ["O", 0.9704, 0.9861, 0.7602], ["Tm", 0.9669, 0.61, 0.5606], ["O", 0.9956, 0.3039, 0.5672], ["O", 0.2889, 0.4837, 0.8239], ["O", 0.4491, 0.6997, 0.5689], ["O", 0.8994, 0.5956, 0.9009], ["O", 0.6186, 0.1122, 0.9792], ["O", 0.8773, 0.3717, 0.4676], ["O", 0.6732, 0.6853, 0.6714], ["O", 0.82, 0.2603, 0.7723], ["Tm", 0.335, 0.4164, 0.8981], ["O", 0.27, 0.1235, 0.6955], ["O", 0.0354, 0.2326, 0.9513], ["O", 0.6815, 0.5113, 0.7933], ["O", 0.0232, 0.7074, 0.8356], ["O", 0.7032, 0.2355, 0.4954], ["O", 0.7871, 0.757, 0.7897], ["O", 0.3798, 0.8713, 0.9839], ["Tm", 0.1494, 0.0712, 0.7483], ["O", 0.7978, 0.3217, 0.6295], ["Tm", 0.6363, 0.0995, 0.5479], ["Tm", 0.243, 0.4102, 0.6143], ["Tm", 0.4477, 0.1605, 0.8258], ["Tm", 0.7755, 0.5215, 0.6437], ["O", 0.7951, 0.7759, 0.4919], ["Tm", 0.4058, 0.7746, 0.7385], ["Tm", 0.8022, 0.3255, 0.5556], ["O", 0.7576, 0.9295, 0.9575], ["O", 0.4975, 0.0468, 0.6538], ["O", 0.2728, 0.2328, 0.8694], ["O", 0.0008, 0.237, 0.8643], ["O", 0.835, 0.1041, 0.5587], ["O", 0.6464, 0.1851, 0.7058], ["Tm", 0.4836, 0.5632, 0.6712], ["Tm", 0.6261, 0.378, 0.8974], ["O", 0.275, 0.7438, 0.8838], ["Tm", 0.1561, 0.6073, 0.7947], ["Tm", 0.1413, 0.3413, 0.8291], ["O", 0.33, 0.0303, 0.7828], ["O", 0.3888, 0.877, 0.4671], ["O", 0.5235, 0.3425, 0.8371], ["O", 0.8061, 0.9479, 0.6705]]}, "structure_after_r2scan": {"lattice_angstrom": [[10.88, 0.0, 0.0], [0.0, 10.88, 0.0], [0.0, 0.0, 30.336]], "sites_fractional": [["Si", 0.0247, 0.0235, 0.4522], ["Si", 0.222, 0.2393, 0.4462], ["Si", 0.9787, 0.475, 0.4507], ["Si", 0.2799, 0.7746, 0.4485], ["Si", 0.4931, 0.9733, 0.4467], ["Si", 0.7669, 0.2736, 0.4485], ["Si", 0.5217, 0.5254, 0.4456], ["Si", 0.7324, 0.7246, 0.4481], ["Si", 0.1162, 0.3743, 0.4014], ["Si", 0.3775, 0.1264, 0.4076], ["Si", 0.129, 0.8793, 0.4069], ["Si", 0.3776, 0.6304, 0.402], ["Si", 0.6279, 0.379, 0.403], ["Si", 0.8761, 0.1247, 0.4069], ["Si", 0.6288, 0.8675, 0.4017], ["Si", 0.8766, 0.62, 0.4051], ["Si", 0.9951, 0.2464, 0.3578], ["Si", 0.2522, 0.0023, 0.3599], ["Si", 0.002, 0.7511, 0.3611], ["Si", 0.2492, 0.5008, 0.3592], ["Si", 0.5001, 0.2505, 0.36], ["Si", 0.7521, 0.0008, 0.3597], ["Si", 0.5014, 0.7503, 0.3564], ["Si", 0.7524, 0.5014, 0.3577], ["Si", 0.125, 0.125, 0.3138], ["Si", 0.375, 0.375, 0.3138], ["Si", 0.125, 0.625, 0.3138], ["Si", 0.375, 0.875, 0.3138], ["Si", 0.625, 0.125, 0.3138], ["Si", 0.875, 0.375, 0.3138], ["Si", 0.625, 0.625, 0.3138], ["Si", 0.875, 0.875, 0.3138], ["Si", 0.0, 0.0, 0.269], ["Si", 0.25, 0.25, 0.269], ["Si", 0.0, 0.5, 0.269], ["Si", 0.25, 0.75, 0.269], ["Si", 0.5, 0.0, 0.269], ["Si", 0.75, 0.25, 0.269], ["Si", 0.5, 0.5, 0.269], ["Si", 0.75, 0.75, 0.269], ["Si", 0.125, 0.375, 0.2241], ["Si", 0.375, 0.125, 0.2241], ["Si", 0.125, 0.875, 0.2241], ["Si", 0.375, 0.625, 0.2241], ["Si", 0.625, 0.375, 0.2241], ["Si", 0.875, 0.125, 0.2241], ["Si", 0.625, 0.875, 0.2241], ["Si", 0.875, 0.625, 0.2241], ["Si", 0.0, 0.25, 0.1793], ["Si", 0.25, 0.0, 0.1793], ["Si", 0.0, 0.75, 0.1793], ["Si", 0.25, 0.5, 0.1793], ["Si", 0.5, 0.25, 0.1793], ["Si", 0.75, 0.0, 0.1793], ["Si", 0.5, 0.75, 0.1793], ["Si", 0.75, 0.5, 0.1793], ["Si", 0.125, 0.125, 0.1345], ["Si", 0.375, 0.375, 0.1345], ["Si", 0.125, 0.625, 0.1345], ["Si", 0.375, 0.875, 0.1345], ["Si", 0.625, 0.125, 0.1345], ["Si", 0.875, 0.375, 0.1345], ["Si", 0.625, 0.625, 0.1345], ["Si", 0.875, 0.875, 0.1345], ["Si", 0.0012, 0.9985, 0.0879], ["Si", 0.2515, 0.2492, 0.0873], ["Si", 0.9984, 0.5005, 0.0896], ["Si", 0.2503, 0.7509, 0.0907], ["Si", 0.4927, 0.0082, 0.0908], ["Si", 0.7516, 0.2466, 0.0897], ["Si", 0.5014, 0.4971, 0.0882], ["Si", 0.7503, 0.7495, 0.0898], ["Si", 0.1244, 0.3777, 0.0444], ["Si", 0.3745, 0.1251, 0.0391], ["Si", 0.1301, 0.8741, 0.0434], ["Si", 0.3757, 0.6286, 0.046], ["Si", 0.6239, 0.3633, 0.0434], ["Si", 0.8732, 0.1213, 0.0426], ["Si", 0.6191, 0.8799, 0.0508], ["Si", 0.8717, 0.6238, 0.043], ["Si", 0.9835, 0.2669, 0.0009], ["Si", 0.2732, 0.9726, 0.9955], ["Si", 0.022, 0.7308, 0.0005], ["Si", 0.2327, 0.5252, 0.0021], ["Si", 0.5233, 0.2261, 0.9929], ["Si", 0.7223, 0.0088, 0.0027], ["Si", 0.4858, 0.7747, 0.0044], ["Si", 0.7646, 0.4714, 0.0006], ["O", 0.793, 0.9924, 0.8486], ["Tm", 0.8423, 0.5725, 0.8327], ["Tm", 0.3167, 0.0802, 0.6258], ["O", 0.2927, 0.9052, 0.5921], ["Tm", 0.768, 0.7156, 0.9386], ["O", 0.5651, 0.8949, 0.7387], ["O", 0.5882, 0.2839, 0.5687], ["O", 0.5717, 0.483, 0.621], ["O", 0.2628, 0.3218, 0.4881], ["O", 0.0422, 0.5262, 0.4954], ["O", 0.28, 0.5465, 0.6577], ["O", 0.9893, 0.4662, 0.806], ["O", 0.9321, 0.7992, 0.5829], ["Tm", 0.2906, 0.8814, 0.8354], ["Tm", 0.94, 0.885, 0.8187], ["Tm", 0.4722, 0.0856, 0.7276], ["Tm", 0.3953, 0.2638, 0.5386], ["O", 0.6709, 0.7907, 0.884], ["Tm", 0.4758, 0.5409, 0.8126], ["Tm", 0.8034, 0.1977, 0.8386], ["O", 0.4898, 0.5493, 0.8863], ["Tm", 0.1263, 0.1153, 0.899], ["O", 0.4601, 0.4767, 0.4909], ["O", 0.1293, 0.2459, 0.7664], ["O", 0.0502, 0.0634, 0.6161], ["O", 0.7675, 0.5241, 0.5619], ["O", 0.483, 0.9643, 0.8685], ["Tm", 0.7121, 0.6283, 0.7376], ["O", 0.4182, 0.7659, 0.6694], ["O", 0.1099, 0.7632, 0.6609], ["Tm", 0.0738, 0.5734, 0.678], ["Tm", 0.4724, 0.7399, 0.8965], ["Tm", 0.6253, 0.8848, 0.8095], ["O", 0.7905, 0.3865, 0.8685], ["O", 0.6238, 0.6266, 0.4642], ["O", 0.9327, 0.1933, 0.7027], ["O", 0.4387, 0.083, 0.5629], ["O", 0.6333, 0.4428, 0.7004], ["O", 0.233, 0.2145, 0.5765], ["Tm", 0.9606, 0.2381, 0.6375], ["Tm", 0.0898, 0.665, 0.9036], ["Tm", 0.0579, 0.133, 0.5496], ["O", 0.9705, 0.7742, 0.9526], ["O", 0.9507, 0.5488, 0.6251], ["O", 0.4287, 0.2751, 0.7535], ["Tm", 0.274, 0.7241, 0.6172], ["Tm", 0.9642, 0.3622, 0.7407], ["Tm", 0.8261, 0.905, 0.5416], ["O", 0.644, 0.183, 0.8821], ["O", 0.8793, 0.3756, 0.9841], ["O", 0.4876, 0.2945, 0.9473], ["O", 0.4683, 0.7538, 0.8188], ["O", 0.1152, 0.9816, 0.8435], ["O", 0.1223, 0.4662, 0.8927], ["O", 0.5665, 0.9977, 0.4922], ["O", 0.0981, 0.357, 0.6666], ["Tm", 0.6566, 0.9984, 0.9036], ["Tm", 0.5482, 0.5369, 0.556], ["O", 0.6365, 0.9102, 0.5779], ["O", 0.2161, 0.0191, 0.95], ["Tm", 0.2644, 0.3147, 0.7137], ["O", 0.2402, 0.7108, 0.4936], ["O", 0.2277, 0.787, 0.7763], ["O", 0.8805, 0.5354, 0.7128], ["O", 0.5635, 0.7301, 0.9617], ["Tm", 0.4434, 0.884, 0.5471], ["O", 0.1459, 0.49, 0.7384], ["Tm", 0.9758, 0.8955, 0.6418], ["Tm", 0.6128, 0.8782, 0.6532], ["Tm", 0.6251, 0.3261, 0.7568], ["Tm", 0.2467, 0.5264, 0.5137], ["O", 0.1252, 0.135, 0.4681], ["O", 0.3664, 0.4393, 0.5645], ["O", 0.1625, 0.578, 0.5751], ["O", 0.3012, 0.4755, 0.9599], ["O", 0.1249, 0.6248, 0.9831], ["O", 0.7074, 0.515, 0.9539], ["Tm", 0.9475, 0.391, 0.9112], ["Tm", 0.5807, 0.2898, 0.6451], ["O", 0.3733, 0.295, 0.6516], ["Tm", 0.8016, 0.0784, 0.7268], ["O", 0.4797, 0.6089, 0.7436], ["O", 0.6096, 0.0996, 0.7917], ["O", 0.9818, 0.9827, 0.5012], ["O", 0.9641, 0.9843, 0.7607], ["Tm", 0.9631, 0.6091, 0.5613], ["O", 0.9907, 0.306, 0.5674], ["O", 0.2784, 0.4922, 0.8248], ["O", 0.4426, 0.6963, 0.5706], ["O", 0.8947, 0.5913, 0.9015], ["O", 0.6225, 0.1098, 0.9792], ["O", 0.8731, 0.3732, 0.4676], ["O", 0.6653, 0.6843, 0.6708], ["O", 0.8111, 0.2628, 0.7736], ["Tm", 0.3278, 0.4184, 0.8955], ["O", 0.2641, 0.1036, 0.7023], ["O", 0.0309, 0.229, 0.9519], ["O", 0.6731, 0.5105, 0.7942], ["O", 0.0178, 0.707, 0.8369], ["O", 0.7037, 0.231, 0.494], ["O", 0.7812, 0.7557, 0.792], ["O", 0.3821, 0.8702, 0.9832], ["Tm", 0.1546, 0.0544, 0.7589], ["O", 0.7814, 0.3203, 0.6268], ["Tm", 0.6334, 0.1015, 0.5475], ["Tm", 0.2269, 0.3994, 0.6114], ["Tm", 0.4609, 0.1561, 0.8344], ["Tm", 0.7654, 0.5181, 0.6429], ["O", 0.7946, 0.7758, 0.4922], ["Tm", 0.4021, 0.7846, 0.74], ["Tm", 0.7977, 0.3286, 0.5535], ["O", 0.7608, 0.9262, 0.96], ["O", 0.4926, 0.0396, 0.6568], ["O", 0.2644, 0.2324, 0.8703], ["O", 0.9922, 0.2361, 0.8642], ["O", 0.8319, 0.1041, 0.5604], ["O", 0.6391, 0.1865, 0.7056], ["Tm", 0.4792, 0.5733, 0.6728], ["Tm", 0.6144, 0.3818, 0.8994], ["O", 0.2701, 0.7429, 0.8866], ["Tm", 0.1474, 0.6099, 0.7931], ["Tm", 0.1344, 0.3401, 0.8279], ["O", 0.3444, 0.0274, 0.7881], ["O", 0.3842, 0.8778, 0.4669], ["O", 0.4966, 0.3505, 0.8423], ["O", 0.7989, 0.9457, 0.6715]]}, "definitions": "The barrier for holes is the channel's valence edge less the insulator's, and that for electrons is the insulator's conduction edge less the channel's. By our own rule, the glass's valence edge passes over one filled level for every 20 anions, which in oxides usually puts it 0.2 to 0.7 eV under the highest, and with nitrogen can put it further. Its conduction edge passes over up to as many empty levels that are spread over fewer than ten atoms.", "run_times": ["r²SCAN and HSE06 on the channel's crystal in our DFT code (8 atoms): 26 s on 16 vCPUs (Intel Xeon).", "melt, quench and vibrations of the glass with PET-MAD, 6 runs (100 atoms): 1,040 to 2,305 s each on 4 vCPUs (AMD EPYC, Intel Xeon).", "r²SCAN relaxation of the glass in our DFT code, 6 runs (100 atoms): 101 to 878 s each on 16 vCPUs (AMD EPYC, Intel Xeon).", "levels of the glass in our DFT code, once with HSE06 and twice with dielectric-dependent PBE0, 6 runs (100 atoms): 205 to 472 s each on 16 vCPUs (AMD EPYC, Intel Xeon).", "melt and quench of the insulator on the channel with PET-MAD, 10 runs (214 atoms): 409 to 1,300 s each on 16 vCPUs (AMD EPYC, Intel Xeon).", "r²SCAN relaxation of the stack in our DFT code, 10 runs (214 atoms): 147 to 475 s each on 16 vCPUs (AMD EPYC, Intel Xeon)."]}